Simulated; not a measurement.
{"formula": "Ru2CuZn9", "space_group": "P4/mmm", "property": "relaxed structure and formation energy", "method": {"name": "r²SCAN", "program": "dft", "known_error": "On alloys and other crystals with few anions or none in our tests, it missed measured formation enthalpies by 0.05 eV per atom and volumes by 1.5% on average. Its competing phases and elements may have used any of our builds. Put on one zero, their energies agreed within 0.13 meV per atom in nine of ten, but about one magnetic run in fifty ended in another state."}, "notes": ["A learned potential took the relaxation's first steps, and DFT finished it. No distortion of lower symmetry was looked for, except any that an order of spins or orbitals brings, so the crystal may be unstable against one.", "The hull is built from a list of measured and predicted phases of these elements, in the same method. Most of those were relaxed by a learned potential and then loosely by DFT, which in a few left the potential's cell as it was.", "In our tests the cohesive energies of 22 transition metals missed by 0.4 eV per atom on average, and a compound carries its elements' errors in proportion.", "The states at the Fermi level are averaged over about 0.1 eV.", "A label such as Zn1 counts that element's sites, in the structure's order.", "The formation energy is relative to hcp Ru, fcc Cu and hcp Zn.", "Our list of phases has no other structure of this formula, so none was compared.", "The calculation leaves out spin–orbit coupling, which is strong on Ru, and can change or remove the moments, and with them the order and any gap."], "caution": "Some of these results are doubtful; see the notes after them.", "values": {"formation_energy_eV_per_atom": -0.127, "energy_above_hull_meV_per_atom": 34, "cohesive_energy_eV_per_atom": 2.6, "band_gap_eV": 0.0, "states_at_fermi_level_per_eV_per_atom": 0.38, "unenhanced_sommerfeld_coefficient_mJ_per_K2_per_mol_of_atoms": 0.9, "density_g_per_cm3": 8.84, "volume_Å3_per_atom": 13.36, "magnetic_order": "antiferromagnetic", "kind_of_order_is_decided_in_this_method": false, "net_moment_μB_per_formula_unit": 0.0, "dimensions_of_bonding": 3, "is_polar": false, "nearest_neighbours_Å": {"Cu–Zn": 2.63, "Ru–Zn": 2.63, "Zn–Zn": 2.63}, "neighbours": {"Ru": "12 Zn (4 at 2.63, 4 at 2.64 and 4 at 2.74 Å) [cuboctahedron]", "Cu": "12 Zn (4 at 2.63 and 8 at 2.67 Å) [cuboctahedron]", "Zn1": "4 Cu at 2.63 Å and 8 Zn at 2.67 Å [cuboctahedron]", "Zn2": "8 Zn (4 at 2.63 and 4 at 2.72 Å) and 4 Ru at 2.64 Å [cuboctahedron]", "Zn3": "4 Ru at 2.63 Å and 8 Zn (4 at 2.66 and 4 at 2.72 Å) [cuboctahedron]", "Zn4": "8 Zn (4 at 2.63, 2 at 2.66 and 2 at 2.67 Å), 2 Cu at 2.67 Å and 2 Ru at 2.74 Å [cuboctahedron]"}, "shortest_distances_of_other_pairs_Å": {"Ru–Ru": 3.72, "Cu–Cu": 3.72, "Ru–Cu": 3.91}, "lowest_mixture_of_other_formulas": [{"formula": "RuZn3", "space_group": "I4/mmm", "share_of_atoms": 0.511, "formation_energy_eV_per_atom": -0.175, "structure_is_from": "the Materials Project"}, {"formula": "RuZn6", "space_group": "Fm-3m", "share_of_atoms": 0.272, "formation_energy_eV_per_atom": -0.162, "structure_is_from": "OQMD"}, {"formula": "Cu5Zn8", "space_group": "I-43m", "share_of_atoms": 0.217, "formation_energy_eV_per_atom": -0.126, "structure_is_from": "the Materials Project"}], "energy_above_that_mixture_meV_per_atom": 34}, "structure": {"cell": {"a": 3.722, "c": 11.576}, "sites": [["Ru", "2g", 0, 0, 0.3381], ["Cu", "1a", 0, 0, 0], ["Zn", "1c", 0.5, 0.5, 0], ["Zn", "2e", 0, 0.5, 0.5], ["Zn", "2h", 0.5, 0.5, 0.3289], ["Zn", "4i", 0, 0.5, 0.1648]], "relaxed_in": "r²SCAN", "before_relaxation": {"source": "a calculated one from the Alexandria database", "space_group": "P4/mmm", "cell": {"a": 3.788, "c": 11.665}, "sites": [["Ru", "2g", 0, 0, 0.34], ["Cu", "1a", 0, 0, 0], ["Zn", "1c", 0.5, 0.5, 0], ["Zn", "2e", 0, 0.5, 0.5], ["Zn", "2h", 0.5, 0.5, 0.3306], ["Zn", "4i", 0, 0.5, 0.1676]]}}, "notes_on_the_results": {"notes": ["In a separate calculation of its elastic constants at 0 K, a strain lowered the structure's energy, so it came out mechanically unstable. These values are for it undistorted.", "The magnetic order is undecided, since the lowest states are too close to rank with confidence. DFT often gives a metal weak moments that the real one lacks, so this one's may not be real."]}, "run_times": {"relaxation_and_ground_state": ["The learned potential PET-MAD, first guess at the structure, which DFT may not use (12 atoms): 13 s on 4 vCPUs (AMD EPYC).", "r²SCAN single point, 10 runs (12 atoms): from 10 s (196 k-points, light settings) to 26 s (196 k-points, spin-polarised, light settings) on 4 vCPUs (AMD EPYC), summing to 3.1 min.", "r²SCAN single point, 15 runs (spin-polarised): from 12 s (24 atoms, 100 k-points, light settings) to 46 s (24 atoms, 98 k-points, light settings) on 16 vCPUs (AMD EPYC), summing to 5.9 min.", "r²SCAN relaxation, 3 runs (12 atoms, 256 k-points): from 11 s (6 steps) to 31 s (spin-polarised, 4 steps) on 16 vCPUs (AMD EPYC), summing to 62 s.", "r²SCAN relaxation, 2 runs (spin-polarised): 4.1 min (24 atoms, 128 k-points, 7 steps) and 4.9 min (12 atoms, 256 k-points, 2 steps) on 16 vCPUs (AMD EPYC).", "r²SCAN relaxation, with its SCF unconverged (12 atoms, 256 k-points, spin-polarised): 2.6 min on 16 vCPUs (AMD EPYC).", "r²SCAN single point with band energies (24 atoms, 392 k-points, bands at 96 k-points, spin-polarised): 64 s on 16 vCPUs (AMD EPYC).", "Together these used 5.5 vCPU-hours."]}}